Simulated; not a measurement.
{"formula": "Y3O4Br", "space_group": "Cmcm", "property": "point defect", "of": {"defect": "C on O's site", "site": ["O", "8f", 0, 0.27, 0.0896]}, "method": {"name": "HSE06 supercell at one k-point, with the atoms held where r²SCAN left them after a search in PBEsol, and corrected for its size", "program": "VASP 6.6.1, with our DFT code for the band gap and the permittivities, and pydefect 0.10.1 for the correction"}, "notes": ["The remaining notes are on the crystal's structure and ground state.", "The gap in r²SCAN is typically 20 to 30% too narrow, by our tests."], "caution": "Some of these results are doubtful; see the notes after them.", "structure": {"cell": {"a": 4.064, "b": 11.721, "c": 11.616}, "sites": [["Y", "4c", 0, 0.3819, 0.25], ["Y", "8f", 0, 0.3141, 0.603], ["O", "4c", 0, 0.5666, 0.25], ["O", "4c", 0, 0.809, 0.25], ["O", "8f", 0, 0.27, 0.0896], ["Br", "4a", 0, 0, 0]], "relaxed_in": "r²SCAN", "starting_structure": "a calculated one from the Materials Project"}, "values": {"host_band_gap_eV": 5.77, "stable_charges": [4, 3, 2, 1, 0, -1, -2], "further_charges_may_be_stable": true, "transition_levels": [{"charges": "+4/+3", "above_valence_band_eV": 1.16, "below_conduction_band_eV": 4.61}, {"charges": "+3/+2", "above_valence_band_eV": 1.95, "below_conduction_band_eV": 3.82}, {"charges": "+2/+1", "above_valence_band_eV": 2.54, "below_conduction_band_eV": 3.23}, {"charges": "+1/0", "above_valence_band_eV": 3.3, "below_conduction_band_eV": 2.47}, {"charges": "0/-1", "above_valence_band_eV": 3.43, "below_conduction_band_eV": 2.35}, {"charges": "-1/-2", "above_valence_band_eV": 4.15, "below_conduction_band_eV": 1.63}]}, "ground_state": {"method": "r²SCAN", "program": "our DFT code", "energy_above_hull_meV_per_atom": 0, "magnetic_order": "none"}, "notes_on_the_results": {"notes": ["Charges from +4 to −2 were calculated, in a supercell of 80 atoms whose images lie 11.6 Å apart. There, at one mean-value k-point, away from Γ, VASP relaxed 28 defect structures with PBEsol, and then, with r²SCAN, the best at each charge that the defect held. A relaxation stops, often at its first step in the second functional, once it is predicted to gain under 4 meV more in the first or 8 meV in the second, and that gain is counted. One that runs out of steps may have up to 50 meV left. The size correction (after Kumagai and Oba) uses a static permittivity of 9.4 to 15.0 by axis. Of three sites it is on the one that is lowest at a charge of −2, by 0.15 and 0.65 eV in PBEsol. Its other charges were started only there, and on another site its levels may differ.", "VASP then ran HSE06 on seven of the defect's structures and on the perfect cell, with the atoms held. Those are the states that were stable in r²SCAN or might become so, and the hybrid hasn't tested any other charge. The valence-band top is the perfect cell's highest level, moved by r²SCAN's step from its k-point to the true top, and the gap of 5.8 eV is HSE06's by our DFT code.", "As the Fermi level rises through the gap, the defect's charge goes from +4 to +3, then +2, then +1, then 0, then −1, then −2. (+4/+3) lies 1.16 eV above the valence-band top and 4.61 eV below the conduction-band bottom. (+3/+2) lies 1.95 eV above the valence-band top and 3.82 eV below the conduction-band bottom. (+2/+1) lies 2.54 eV above the valence-band top and 3.23 eV below the conduction-band bottom. (+1/0) lies 3.30 eV above the valence-band top and 2.47 eV below the conduction-band bottom. (0/−1) lies 3.43 eV above the valence-band top and 2.35 eV below the conduction-band bottom. (−1/−2) lies 4.15 eV above the valence-band top and 1.63 eV below the conduction-band bottom.", "Counting from the valence-band top, the study from r²SCAN's energies, in the same gap, has (+4/+3) at 1.13 eV; (+3/+2) at 1.87 eV; (+2/+1) at 2.53 eV; (+1/0) at 3.24 eV; (0/−1) at 3.41 eV; (−1/−2) at 4.18 eV.", "At a charge of −2, it has 4 Y at 2.23 Å, where O had 4 Y at 2.26 to 2.30 Å. At a charge of −1, with one unpaired electron and 77% of the atoms' spin on one C and one Y, it has 4 Y at 2.28 to 2.32 Å, where O had 4 Y at 2.26 to 2.30 Å. At a charge of 0, with two unpaired electrons and 59% of the atoms' spin on one C, it has 4 Y at 2.37 to 2.39 Å and 1 O at 2.71 Å, where O had 4 Y at 2.26 to 2.30 Å and 1 O at 2.79 Å. At a charge of +1, with one unpaired electron and 58% of the atoms' spin on one C, it has 1 O at 1.46 Å and 2 Y at 2.36 Å, where O had 4 Y at 2.26 to 2.30 Å (of which 2 Y are now 2.61 to 2.67 Å away), and lies 0.6 Å off the site. At a charge of +2, with two unpaired electrons and 54% of the atoms' spin on one C, it has 1 O at 1.36 Å, where O had 4 Y at 2.26 to 2.30 Å (of which 4 Y are now 2.46 to 2.81 Å away), and lies 0.7 Å off the site, and one O atom has moved 0.8 Å towards the defect's site.", "At a charge of +4, HSE06 leaves a force of 1.5 eV/Å, net of any in the perfect cell, on an atom, so that state might gain up to some tenths of an eV by relaxing.", "No charge more positive than +4 was calculated, though it may reach one, so a level may be missing. Each charge's spin was chosen at a k-point that splits degenerate levels, and in PBEsol unless another came close there, so a higher one may be the true one. Only the nearest neighbours are listed, so longer bonds may be left out.", "The charge 0 is stable by only 0.07 eV, which is within this method's error, so it may not be stable at all. HSE06 often makes so wide a gap too narrow, by a few tenths of an eV or, in the widest, by over 2 eV, so levels may lie further from one edge or both than is given, and one just inside the true gap may be missed."], "on_the_method": {"known_error": "Only two deep acceptors' levels were checked, which were 0.06 and 0.13 eV deeper than measured."}}, "run_times": {"this_property": ["Our DFT code, r²SCAN single point (16 atoms, 40 k-points): 7 s on 4 vCPUs (Intel Xeon 6975P-C).", "Our DFT code, HSE06 single point with band energies (16 atoms, 24 k-points, bands at 1 k-point): 62 s on 16 vCPUs (AMD EPYC).", "Our DFT code, r²SCAN single point with band energies (16 atoms, 96 k-points, bands at 4 k-points): 12 s on 4 vCPUs (AMD EPYC).", "Our DFT code, r²SCAN DFPT Γ-point phonons, permittivity and Born charges with their ground state (16 atoms, 40 k-points, further k-points of its own for the field's response): 46 s on 16 vCPUs (AMD EPYC).", "pydefect, finite-size charge corrections, 36 runs: 2 to 4 s each on 4 vCPUs (AMD EPYC), summing to 1.8 min.", "Its runs, timed or not, include those on the perfect crystal, and the semilocal search for the defect's structures."]}}